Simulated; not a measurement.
{"formula": "Rb5ScO4", "space_group": "Pmmn", "property": "band gap", "method": {"name": "HSE06, without phonons or spin–orbit coupling, but for the values that name the coupling", "program": "dft", "known_error": "In our tests on 150 semiconductors to which it gave 1 to 4 eV, HSE06 missed the measured gap by 0.3 eV on average, and was up to about 1 eV too narrow in ionic ones."}, "values": {"band_gap_eV": 3.12, "gap_type": "direct", "valence_top_at": "Γ", "conduction_bottom_at": "Γ", "least_direct_gap_eV": 3.12, "band_gap_with_spin_orbit_eV": 3.12}, "structure": {"origin_choice": 2, "cell": {"a": 8.164, "b": 8.825, "c": 6.555}, "sites": [["Rb", "2a", 0.25, 0.25, 0.1495], ["Rb", "8g", 0.0159, 0.5603, 0.2621], ["Sc", "2b", 0.25, 0.75, 0.7872], ["O", "4e", 0.25, 0.5566, 0.9528], ["O", "4f", 0.5406, 0.25, 0.375]], "relaxed_in": "r²SCAN", "starting_structure": "a calculated one from the Alexandria database"}, "ground_state": {"method": "r²SCAN", "program": "dft", "energy_above_hull_meV_per_atom": 28, "band_gap_eV": 2.22, "magnetic_order": "none"}, "notes_on_the_results": {"notes": ["Spin–orbit coupling doesn't change the gap in r²SCAN on this structure, and so is taken not to change HSE06's.", "The remaining notes are on the crystal's structure and ground state.", "The crystal lies 28 meV per atom above another structure of this formula, one built by analogy with a form of Rb₅GaO₄, in space group Pbca."]}, "run_times": {"this_property": ["HSE06 single point with band energies (20 atoms, 36 k-points, bands at 7 k-points): 29 s on 32 vCPUs (Intel Xeon).", "r²SCAN+SOC single point with band energies (20 atoms, 24 k-points, with a search for the band edges over many further k-points): 36 s on 16 vCPUs (Intel Xeon).", "Together these used 25 vCPU-minutes.", "Of these, the runs added for a study of the band edges with spin–orbit coupling (methods run: r²SCAN+SOC) used 9.6 vCPU-minutes.", "A calculation may also rest on runs that weren't added for it."]}}